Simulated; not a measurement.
{"property": "adsorption energy", "adsorbate": "Cl", "adsorbate_name": "chlorine atom", "adsorbate_formula": "Cl", "surface": "bare Al(111)", "series": ["Adsorption of single atoms on bare Al(111), changing the element", "Adsorption of Cl on the close-packed faces of bare metals, changing the metal"], "definition": "The energy of the slab with one adsorbate, less those of the relaxed clean slab and the free adsorbate, so that a negative one means binding. It has no zero-point, thermal or spin–orbit term.", "method": "Plane-wave PAW DFT, with a dipole correction and Gaussian smearing of 0.2 eV, extrapolated to none. r²SCAN+rVV10 relaxed the slabs at a cutoff of 570 eV with a shifted 2×2 mesh, and their energies are single points with a Γ-centred 3×3 mesh. rev-vdW-DF2, vdW-DF2 and RPBE each relaxed the lowest structure and its references again, with no search of its own (so a looser form may be lower in it) and with the slab scaled to its own lattice, at 510 eV (570 for vdW-DF2). The free adsorbate is in a box, at Γ with 0.01 eV of smearing. The DFT code's cutoffs are the middle of a smooth edge, and its single points have its search for lower electronic states. The slab's runs have no spin, and that with the adsorbate was tested for a magnetic state.", "slab": "The slab was cut from the bulk crystal, with 4 atomic layers. The lowest 2 are held at the bulk's places. Its cell has 64 Al, and one adsorbate on one side, which is 0.91 per nm².", "search": "The learned potential PET-MAD with D3 and another learned potential proposed poses from 128 starts and 8 further moves. DFT took a few steps in 5 trials, and went on to relax 3. The search didn't look for reactions with the surface or for sites beneath it, which may lie lower. Starts were put in contact, so a barrier may lie between the gas and a structure here.", "known_errors": "Against 21 measured energies of atoms, CH₃, CO and NO on late transition metals, most at a higher coverage than ours, r²SCAN+rVV10 failed our check. It missed them by 0.55 eV on average (23% of their mean), always binding too strongly, and changes between like cases by 0.14 eV (38%). The other methods' errors in the energies were 20% in rev-vdW-DF2, 8% in vdW-DF2 and 8% in RPBE. For CO and NO alone r²SCAN+rVV10's error was 51%, and it put CO on another site on 4 of 5 metals where it is measured on top. None of those adsorbates had Cl. Against the RPA on its own structures, on Cu, Ru, Mo and TiN, r²SCAN+rVV10 bound molecules more strongly by 0.42 eV on average (44%, in 38 cases), and atoms and radicals by 0.45 eV (12%, in 17). rev-vdW-DF2 did so by 21% and 13%. In 70 random cases, two searches that were at least as thorough as this one differed by over 0.05 eV in five (by up to 1.2 eV, or about 50%), and in a sixth only one of them found a minimum with the molecule whole. So a lower structure is missed in a few per cent or more. In 25 cases, 1.3 to 2 times the area moved the energy by 0.02 eV on average (1%), and 0.19 at most. On ten metallic faces two more held layers moved CO's and O's energies by 0.06 eV on average (2%), and by 0.13 at most.", "adsorption_energy_eV": {"r²SCAN+rVV10": -3.62, "rev-vdW-DF2": -3.66, "vdW-DF2": -3.51, "RPBE": -3.3}, "agreement": "The 4 functionals agree on the sign. They span 0.36 eV, or 10% of r²SCAN+rVV10's value.", "the_same_from_half_of_Cl2_eV": {"r²SCAN+rVV10": -2.31, "rev-vdW-DF2": -2.24, "vdW-DF2": -2.38, "RPBE": -2.01}, "in_r²SCAN+rVV10": {"geometry": {"about": "A bond here is a distance within 0.4 Å of the sum of two covalent radii, or 0.3 Å with H.", "binding": "It is bonded to 1 Al of the surface.", "bonds_to_the_surface": {"adsorbate Cl to surface Al": {"ang": [2.19], "bond_index_ICOBI": [0.72]}}, "height_of_its_lowest_Cl_over_the_outermost_Al_ang": 2.54, "largest_move_in_the_slab_but_for_H_ang": {"Al": 0.35}, "shortest_distance_to_its_periodic_images_ang": 11.28}, "parts_of_the_energy_eV": {"straining_the_slab": 0.15, "joining_the_two_in_those_shapes": -3.77}, "rVV10's_term_within_the_whole_eV": -0.09, "bader_charges_e": {"warning": "Some basins in these runs were ill defined or lay off the nuclei, so these charges are less sure than usual.", "net_on_the_adsorbate's_atoms": -0.85, "at_its_closest_bonds_before_and_after": {"surface Al": [0.01, 0.86]}}, "work_function_clean_and_covered_eV": [4.17, 4.63], "moments_muB": {"free_adsorbate": 1.0, "clean_slab": 0.0, "slab_with_the_adsorbate": 0.0, "of_which_on_the_adsorbate_by_hirshfeld": 0.0}, "vibrations": {"about": "Harmonic and unscaled. The slab is fixed but for atoms bonded to the adsorbate (unless 6.5 or more times as heavy as their partner), so some modes are partly the slab's. The zero-point change is with all of it fixed. The adsorbed list has only modes with over 12% of their kinetic energy on the adsorbate. Modes against the surface are rough, and those under 100 cm⁻¹ aren't listed.", "adsorbed_per_cm": [417], "change_of_zero_point_energy_on_adsorption_eV": 0.02}, "structure": {"about": "In Å, from the slab's nearest atom, with z along the outward normal.", "cell_ang": [[11.281, 0.0, 0.0], [-5.641, 9.77, 0.0], [0.0, 0.0, 24.0]], "adsorbate": ["Cl 0.00 0.01 2.19"], "nearest_atoms_of_the_slab": ["Al 0.00 0.00 0.00", "Al -1.42 2.46 -0.39", "Al 2.83 0.00 -0.39", "Al -2.84 0.00 -0.39", "Al 1.42 -2.45 -0.39", "Al 1.41 2.45 -0.41", "Al -1.42 -2.45 -0.41", "Al -1.38 0.80 -2.67", "Al 1.39 0.79 -2.68", "Al 0.01 -1.60 -2.68"]}}, "as_the_other_functionals_relaxed_it": {"rev-vdW-DF2": {"lattice_longer_by_percent": 1.3, "bond_from_its_Cl_to_Al_ang": 2.19}, "vdW-DF2": {"lattice_longer_by_percent": 2.6, "bond_from_its_Cl_to_Al_ang": 2.2}, "RPBE": {"lattice_longer_by_percent": 1.9, "bond_from_its_Cl_to_Al_ang": 2.21, "note": "Relaxed again without the adsorbate, its slab ended 0.02 eV below its first form in this functional, and its energies count from that lower one."}}, "orbital_levels_from_the_vacuum_eV": {"about": "An empty level within 1.2 eV of the vacuum is left out.", "r²SCAN+rVV10": {"free_adsorbate": {"highest_filled": -8.41, "lowest_empty": -7.13}}}, "runs_below": "They are those on the slab with its adsorbate, and any that ran out of memory. The references' had like inputs, and are left out with their warnings. The first steps were stopped after six on purpose, which the DFT code can call a failure.", "run_times": ["relaxations with a learned potential, and not DFT (65 atoms): 4 s on one shared H100.", "search for poses with the learned potential PET-MAD-S 1.6.0 and D3 (65 atoms): 286 s on 16 vCPUs (AMD EPYC).", "r²SCAN+rVV10 first steps from several poses in the DFT code, 2 runs (65 atoms): 116 to 175 s each on 8 vCPUs (AMD EPYC).", "r²SCAN+rVV10 relaxation, 2 runs (65 atoms): 40 to 106 s each on 8 vCPUs (AMD EPYC).", "r²SCAN+rVV10 forces at displaced structures, for vibrations, in the DFT code, 2 runs (65 atoms): 460 to 533 s each on 8 vCPUs (AMD EPYC, Intel Xeon).", "r²SCAN+rVV10 single point (65 atoms): 356 s on 8 vCPUs (AMD EPYC).", "rev-vdW-DF2 relaxation (65 atoms): 45 s on 8 vCPUs (AMD EPYC).", "rev-vdW-DF2 single point (65 atoms): 36 s on 8 vCPUs (AMD EPYC).", "vdW-DF2 relaxation (65 atoms): 123 s on 8 vCPUs (Intel Xeon).", "vdW-DF2 single point (65 atoms): 43 s on 8 vCPUs (AMD EPYC).", "RPBE relaxation (65 atoms): 19 s on 8 vCPUs (AMD EPYC).", "RPBE single point (65 atoms): 25 s on 8 vCPUs (AMD EPYC)."]}